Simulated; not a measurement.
{"formula": "MoMnAs2", "space_group": "Pmn2_1", "property": "plasma frequency and Fermi velocity", "method": {"name": "r²SCAN", "program": "The DFT code and BoltzTraP2 26.3.1", "known_error": "In our tests on 28 metals, its plasma frequencies missed the measured ones by 13% in the median and were mostly too high, most of all in the magnets Fe and FeSn, at 1.7 and 2.6 times the measured."}, "notes": ["BoltzTraP2 interpolated the bands from 1792 irreducible k-points. The sums over the Fermi surface are at 300 K, without spin–orbit coupling. The plasma frequency is Drude's, unscreened. All electrons are taken to have one mean free path λ, which isn't calculated. Correlations that make electrons heavier are left out.", "These are the figures of the magnetic order that is given, and can change much with that order.", "The remaining notes are on the crystal's structure and ground state.", "r²SCAN can give a metal moments that are too large, or that the real one lacks, and can choose the wrong order."], "caution": "Some of these results are doubtful; see the notes after them.", "values": {"plasma_frequency_eV": 1.49, "rms_fermi_velocity_1e5_m_per_s": 2.4, "resistivity_times_mean_free_path_1e-16_ohm_m2": 56.5, "lowest_plasma_frequency_eV": 1.45, "highest_plasma_frequency_eV": 1.51, "resistivity_times_mean_free_path_along_best_axis_1e-16_ohm_m2": 54.6, "resistivity_times_mean_free_path_along_worst_axis_1e-16_ohm_m2": 59.6, "spin_polarisation_of_current_percent": -20}, "structure": {"cell": {"a": 3.41, "b": 5.903, "c": 6.403}, "sites": [["Mo", "2a", 0, 0.2467, 0], ["Mn", "2a", 0, 0.7465, 0.1139], ["As", "2a", 0, 0.0524, 0.3806], ["As", "2a", 0, 0.5506, 0.733]], "relaxed_in": "r²SCAN", "starting_structure": "a calculated one from the Materials Project"}, "ground_state": {"method": "r²SCAN", "program": "dft", "energy_above_hull_meV_per_atom": 34, "magnetic_order": "ferromagnetic"}, "notes_on_the_results": {"notes": ["The plasma frequency is 1.51 eV along a, 1.51 along c and 1.45 along b, with a root mean square of 1.49.", "The resistivity times λ is 54.6 × 10⁻¹⁶ Ω m² along a, 55.6 along c and 59.6 along b, with a harmonic mean of 56.5.", "The mean plasma frequency is 0.94 eV for the majority spin and 1.16 eV for the minority spin, which add in squares. In these sums the two spins have 0.11 and 0.13 states per eV and atom, with root-mean-square velocities of 2.21 and 2.55 × 10⁵ m/s. With one relaxation time, the current's spin polarisation is 20%, in favour of the minority spin.", "In this method it has few carriers, whose number rests on a slight overlap of the bands, so these figures are only rough."]}, "run_times": {"this_property": ["r²SCAN single point with band energies, 9 runs (8 atoms, 672 k-points, spin-polarised): from 23 s (bands at 112 k-points) to 43 s (bands at 320 k-points) on 16 vCPUs (AMD EPYC), summing to 5.6 min.", "BoltzTraP2, band interpolation and Boltzmann transport, 4 runs (8 atoms): from 5 s (9 bands, 112 irreducible k-points) to 19 s (9 bands, 1,792 irreducible k-points) on 4 vCPUs (AMD EPYC), summing to 37 s.", "Together these used 92 vCPU-minutes."]}}